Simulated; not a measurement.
{"formula": "Hf2Ti3Si4", "space_group": "P2_1/c", "property": "relaxed structure and formation energy", "method": {"name": "r²SCAN", "program": "dft", "known_error": "On alloys and other crystals with few anions or none in our tests, it missed measured formation enthalpies by 0.05 eV per atom and volumes by 1.5% on average. Its competing phases and elements may have used any of our builds. Put on one zero, their energies agreed within 0.13 meV per atom in nine of ten, but about one magnetic run in fifty ended in another state."}, "notes": ["A learned potential took the relaxation's first steps, and DFT finished it. No distortion of lower symmetry was looked for, except any that an order of spins or orbitals brings, so the crystal may be unstable against one.", "The values with spin–orbit coupling rest on a further run, with no atom moved. All the others leave it out.", "The hull is built from a list of measured and predicted phases of these elements, in the same method. Most of those were relaxed by a learned potential and then loosely by DFT, which in a few left the potential's cell as it was.", "In our tests the cohesive energies of 22 transition metals missed by 0.4 eV per atom on average, and a compound carries its elements' errors in proportion.", "The states at the Fermi level are averaged over about 0.1 eV.", "A label such as Ti1 counts that element's sites, in the structure's order.", "The formation energy is relative to hcp Hf, ω-Ti (lower in r²SCAN than its usual form) and diamond Si.", "Our list of phases has no other structure of this formula, so none was compared."], "values": {"formation_energy_eV_per_atom": -0.911, "energy_above_hull_meV_per_atom": 0, "cohesive_energy_eV_per_atom": 5.96, "band_gap_eV": 0.0, "states_at_fermi_level_per_eV_per_atom": 0.53, "unenhanced_sommerfeld_coefficient_mJ_per_K2_per_mol_of_atoms": 1.25, "density_g_per_cm3": 7.11, "volume_Å3_per_atom": 15.9, "magnetic_order": "none", "formation_energy_with_spin_orbit_eV_per_atom": -0.911, "band_gap_with_spin_orbit_eV": 0.0, "states_at_fermi_level_with_spin_orbit_per_eV_per_atom": 0.53, "dimensions_of_bonding": 3, "is_polar": false, "nearest_neighbours_Å": {"Si–Si": 2.4, "Ti–Si": 2.5, "Hf–Si": 2.7}, "neighbours": {"Hf": "7 Si at 2.70 to 2.94 Å, 8 Ti at 3.17 to 3.61 Å and 3 Hf (1 at 3.38 and 2 at 3.46 Å)", "Ti1": "6 Si (2 at 2.60, 2 at 2.67 and 2 at 2.71 Å), 4 Ti (2 at 2.93 and 2 at 2.95 Å) and 4 Hf (2 at 3.17 and 2 at 3.18 Å)", "Ti2": "6 Si at 2.50 to 2.62 Å, 4 Ti (1 at 2.93, 1 at 2.95 and 2 at 3.44 Å) and 6 Hf at 3.19 to 3.61 Å", "Si1": "1 Si at 2.40 Å, 5 Ti at 2.50 to 2.67 Å and 3 Hf (1 at 2.72, 1 at 2.76 and 1 at 2.88 Å)", "Si2": "1 Si at 2.47 Å, 4 Ti at 2.51 to 2.71 Å and 4 Hf at 2.70 to 2.94 Å"}, "lowest_mixture_of_other_formulas": [{"formula": "Ti5Si4", "space_group": "P4_12_12", "share_of_atoms": 0.5, "formation_energy_eV_per_atom": -0.819, "structure_is_from": "the Materials Project"}, {"formula": "HfSi", "space_group": "Pnma", "share_of_atoms": 0.278, "formation_energy_eV_per_atom": -0.857, "structure_is_from": "the Materials Project"}, {"formula": "Hf3Ti2Si3", "space_group": "P6_3/mcm", "share_of_atoms": 0.222, "formation_energy_eV_per_atom": -0.866, "structure_is_from": "our own calculations"}], "energy_above_that_mixture_meV_per_atom": -71}, "structure": {"cell": {"a": 6.78, "b": 6.775, "c": 6.593, "beta": 109.1}, "sites": [["Hf", "4e", 0.309, 0.1721, 0.4355], ["Ti", "2a", 0, 0, 0], ["Ti", "4e", 0.249, 0.6783, 0.2545], ["Si", "4e", 0.0084, 0.1256, 0.6307], ["Si", "4e", 0.4219, 0.5346, 0.6416]], "relaxed_in": "r²SCAN", "before_relaxation": {"source": "a calculated one from the Alexandria database", "space_group": "P2_1/c", "cell": {"a": 6.803, "b": 6.793, "c": 6.613, "beta": 109.17}, "sites": [["Hf", "4e", 0.3094, 0.1717, 0.4362], ["Ti", "2a", 0, 0, 0], ["Ti", "4e", 0.2491, 0.6779, 0.2545], ["Si", "4e", 0.0087, 0.1262, 0.6313], ["Si", "4e", 0.4214, 0.5348, 0.642]]}}, "notes_on_the_results": {"notes": ["The relaxed crystal is itself among the listed phases, one from Alexandria.", "No lower state came from starting with parallel or opposed spins."]}, "run_times": {"relaxation_and_ground_state": ["The learned potential PET-MAD, first guess at the structure, which DFT may not use (18 atoms): 14 s on 4 vCPUs (AMD EPYC).", "r²SCAN single point, 13 runs: from 17 s (18 atoms, 144 k-points, light settings) to 2.6 min (36 atoms, 72 k-points, spin-polarised, light settings) on 4 vCPUs, summing to 18 min.", "r²SCAN relaxation (18 atoms, 150 k-points, 5 steps): 48 s on 4 vCPUs (Intel Xeon 6975P-C).", "r²SCAN single point with band energies (18 atoms, 150 k-points, bands at 240 k-points): 82 s on 4 vCPUs (Intel Xeon 6975P-C).", "r²SCAN single point with density of states (18 atoms, 72 k-points, 576-point k-mesh for the density of states): 27 s on 4 vCPUs (Intel Xeon 6975P-C).", "r²SCAN+SOC single point with density of states (18 atoms, 72 k-points, 576-point k-mesh for the density of states): 5 s on one H100 GPU.", "Together these used 83 vCPU-minutes and 5 s of an H100."]}}